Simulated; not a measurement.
{"material": "amorphous Ta₀.₉Sc₀.₁O₂.₀₆N₀.₂₃ on GaN", "family": "amorphous insulators on GaN and silicon carbide", "design": {"channel": "GaN", "host": "Ta", "guest": "Sc", "share": 0.1, "nitrogen": 0.1}, "what": "one cell of amorphous Ta₀.₉Sc₀.₁O₂.₀₆N₀.₂₃", "formula": "Sc3Ta27N6O63", "method": "Quenched from the melt with the learned potential PET-MAD, which also gave the vibrations, and relaxed with its cell in r²SCAN (our DFT code). The gap with vibrations is from one snapshot, so its difference from the gap at rest is noisy. A gap is at Γ. It passes over one filled level for every 20 anions, and up to as many empty ones that are spread over fewer than ten atoms. The optical permittivity is from r²SCAN in VASP.", "check_against_measurements": {"summary": "Barriers for holes were compared with 18 photoemission values from three groups, mostly of simple oxides on GaN. A change of insulator within one group's values was 0.63 eV off, against 1.03 eV for predicting no change, but among the metal oxides alone it was hardly better than predicting no change. Barriers for electrons failed the same check (1.6 eV off, no better than no change), and oxynitrides, the interface's own dipole and the other properties are unchecked.", "properties": {"barrier for holes": {"bar": "missed, with an error in a change of 0.63 eV, where 0.5 was allowed and predicting no change gives 1.03", "least_change_taken_as_resolved": "0.65 eV"}}, "failed": {"barrier for electrons": "an error in a change of 1.63 eV, against a bar of 0.50 and 1.60 for predicting no change"}}, "known_limit": "Against 12 measured cases on GaN and SiC, ten of this method's conduction edges were within about 0.8 eV, as often high as low. MgO's was about 3 eV too low, and that of an oxide of Al and Ti 1.5 eV too high. So a change in the barrier for electrons between insulators was no better than predicting none.", "caveats": ["By our own rule, a cell is partly crystallised if its cations' strongest Bragg peak is over half a perfect crystal's. Glassy ones have 0.15 to 0.4 of it, and some lie between.", "The hybrid's gaps of these glasses can miss those of real films by about 2 eV either way. Silica's is 9.9 eV against a measured 8.9 (Afanas'ev and Stesmans, 2000), and MgO's barriers on GaN are 2.3 eV for holes and 0.1 for electrons, against a measured 1.2 and 2.8 (Supardan and colleagues, 2019)."], "quench_ps": 14.1, "partly_crystallised": false, "density_g_cm3": 6.628, "optical_permittivity_zz": 4.115, "gap_ev": {"r2scan": 3.532, "hse06": 4.445, "dielectric_dependent_pbe0": 5.145, "dielectric_dependent_pbe0_with_vibrations": 4.868}, "cations": {"Sc": {"anions_around": 5.667, "median_bond_angstrom": 2.061}, "Ta": {"anions_around": 5.481, "median_bond_angstrom": 1.967}}, "largest_force_left_ev_angstrom": 0.061, "structure_from_learned_potential": {"lattice_angstrom": [[11.518, 0.0, 0.0], [0.0, 11.518, 0.0], [0.0, 0.0, 11.518]], "sites_fractional": [["O", 0.0833, 0.6393, 0.5027], ["O", 0.0841, 0.8719, 0.4648], ["O", 0.3342, 0.1955, 0.3826], ["Sc", 0.1242, 0.5061, 0.8254], ["Ta", 0.7567, 0.8401, 0.119], ["O", 0.377, 0.6383, 0.0719], ["Ta", 0.6287, 0.4135, 0.0349], ["Ta", 0.978, 0.7497, 0.927], ["O", 0.0789, 0.4491, 0.6637], ["O", 0.499, 0.0645, 0.0075], ["Ta", 0.4405, 0.5926, 0.2267], ["N", 0.5941, 0.5234, 0.9182], ["O", 0.0071, 0.4942, 0.1855], ["Ta", 0.4881, 0.1967, 0.9247], ["O", 0.4748, 0.7528, 0.2459], ["O", 0.7247, 0.9783, 0.6483], ["O", 0.6936, 0.7221, 0.4907], ["O", 0.0929, 0.8619, 0.9417], ["O", 0.5044, 0.9316, 0.6707], ["O", 0.6878, 0.2196, 0.6611], ["Ta", 0.2211, 0.2578, 0.4763], ["Ta", 0.0862, 0.7687, 0.6126], ["O", 0.3375, 0.9711, 0.4678], ["O", 0.4599, 0.769, 0.4983], ["O", 0.5601, 0.9343, 0.3895], ["O", 0.7433, 0.1604, 0.1637], ["N", 0.3281, 0.3673, 0.5615], ["O", 0.4314, 0.05, 0.222], ["Ta", 0.189, 0.9514, 0.8293], ["O", 0.7185, 0.7786, 0.2643], ["Ta", 0.3233, 0.2849, 0.7099], ["O", 0.218, 0.1831, 0.6218], ["Ta", 0.3697, 0.6907, 0.915], ["O", 0.3403, 0.5206, 0.3309], ["Sc", 0.625, 0.2611, 0.4639], ["Ta", 0.3734, 0.8728, 0.5899], ["Ta", 0.4488, 0.0659, 0.3806], ["O", 0.7831, 0.3271, 0.483], ["O", 0.1805, 0.1023, 0.8781], ["Ta", 0.4543, 0.474, 0.4719], ["O", 0.9056, 0.7917, 0.6062], ["O", 0.2928, 0.9692, 0.7095], ["Ta", 0.0259, 0.4918, 0.5241], ["Ta", 0.5256, 0.5111, 0.727], ["Ta", 0.7788, 0.6764, 0.6143], ["Ta", 0.5783, 0.7741, 0.3763], ["O", 0.1846, 0.3137, 0.1355], ["O", 0.0517, 0.1502, 0.0476], ["O", 0.9012, 0.7551, 0.0718], ["O", 0.2778, 0.5843, 0.8453], ["O", 0.9184, 0.0275, 0.5436], ["O", 0.4295, 0.5756, 0.6159], ["N", 0.5832, 0.4151, 0.5856], ["O", 0.0678, 0.9207, 0.7096], ["O", 0.5119, 0.358, 0.3803], ["O", 0.8536, 0.9727, 0.0721], ["Ta", 0.8786, 0.9516, 0.6979], ["Ta", 0.0692, 0.3609, 0.2425], ["O", 0.5466, 0.4909, 0.1594], ["O", 0.8856, 0.8558, 0.8345], ["Ta", 0.5829, 0.1087, 0.1595], ["O", 0.5214, 0.1297, 0.5331], ["N", 0.8655, 0.5292, 0.56], ["O", 0.3361, 0.2399, 0.9676], ["O", 0.4394, 0.385, 0.7877], ["O", 0.9425, 0.0265, 0.2719], ["O", 0.6714, 0.761, 0.0035], ["O", 0.4987, 0.686, 0.8143], ["O", 0.9528, 0.2569, 0.2254], ["O", 0.8438, 0.6149, 0.9039], ["O", 0.5898, 0.153, 0.324], ["O", 0.543, 0.2646, 0.0846], ["O", 0.836, 0.3495, 0.7642], ["O", 0.7132, 0.7638, 0.7415], ["O", 0.2484, 0.7667, 0.6275], ["O", 0.0601, 0.6061, 0.9597], ["O", 0.8828, 0.0941, 0.7746], ["Ta", 0.8981, 0.1205, 0.1233], ["Ta", 0.6893, 0.6571, 0.8705], ["O", 0.2081, 0.336, 0.8137], ["O", 0.6402, 0.0945, 0.838], ["O", 0.8462, 0.2042, 0.9753], ["N", 0.1016, 0.3781, 0.4119], ["Ta", 0.1608, 0.2501, 0.9765], ["O", 0.6426, 0.9583, 0.1424], ["Ta", 0.5916, 0.0725, 0.6779], ["Ta", 0.7557, 0.4023, 0.6246], ["O", 0.6331, 0.2981, 0.8986], ["Sc", 0.9384, 0.495, 0.0249], ["N", 0.6957, 0.5538, 0.7124], ["O", 0.541, 0.5937, 0.3755], ["O", 0.052, 0.3781, 0.9498], ["O", 0.4405, 0.1634, 0.758], ["Ta", 0.7752, 0.2107, 0.8327], ["O", 0.7809, 0.4337, 0.0686], ["O", 0.3065, 0.838, 0.8974], ["O", 0.1128, 0.1336, 0.4195], ["Ta", 0.0132, 0.01, 0.4173], ["O", 0.0544, 0.6839, 0.7517]]}, "structure_after_r2scan": {"lattice_angstrom": [[11.592, 0.285, 0.129], [0.285, 11.634, 0.253], [0.129, 0.253, 11.369]], "sites_fractional": [["O", 0.096, 0.6439, 0.5049], ["O", 0.1004, 0.8778, 0.4661], ["O", 0.3385, 0.1986, 0.39], ["Sc", 0.1268, 0.5096, 0.8296], ["Ta", 0.752, 0.8367, 0.109], ["O", 0.3798, 0.6443, 0.0743], ["Ta", 0.6235, 0.4122, 0.0326], ["Ta", 0.9783, 0.7467, 0.9195], ["O", 0.0789, 0.4553, 0.6686], ["O", 0.5043, 0.0705, 0.0141], ["Ta", 0.4445, 0.6, 0.2288], ["N", 0.586, 0.5262, 0.9116], ["O", 0.9895, 0.4781, 0.1894], ["Ta", 0.4884, 0.2009, 0.9257], ["O", 0.4716, 0.758, 0.2475], ["O", 0.7266, 0.9762, 0.6431], ["O", 0.706, 0.7276, 0.4806], ["O", 0.0854, 0.8562, 0.9379], ["O", 0.506, 0.9299, 0.687], ["O", 0.6851, 0.2079, 0.6557], ["Ta", 0.2211, 0.2612, 0.4822], ["Ta", 0.095, 0.7715, 0.6095], ["O", 0.3505, 0.9686, 0.4793], ["O", 0.4736, 0.7671, 0.5101], ["O", 0.5635, 0.9298, 0.3862], ["O", 0.743, 0.1587, 0.1624], ["N", 0.3268, 0.3679, 0.5608], ["O", 0.4341, 0.0615, 0.2293], ["Ta", 0.1826, 0.9542, 0.8282], ["O", 0.714, 0.7653, 0.2522], ["Ta", 0.3239, 0.2874, 0.7151], ["O", 0.2167, 0.1921, 0.6331], ["Ta", 0.3677, 0.6914, 0.9132], ["O", 0.3439, 0.5299, 0.3365], ["Sc", 0.6317, 0.2582, 0.4719], ["Ta", 0.3849, 0.8673, 0.6051], ["Ta", 0.454, 0.0689, 0.3893], ["O", 0.7826, 0.3351, 0.4768], ["O", 0.1765, 0.1028, 0.8781], ["Ta", 0.4527, 0.4737, 0.4738], ["O", 0.912, 0.794, 0.6012], ["O", 0.2877, 0.9721, 0.7081], ["Ta", 0.0337, 0.5001, 0.5241], ["Ta", 0.525, 0.5112, 0.7267], ["Ta", 0.7851, 0.6842, 0.6099], ["Ta", 0.5793, 0.7721, 0.3727], ["O", 0.1731, 0.3022, 0.1411], ["O", 0.0498, 0.1456, 0.0505], ["O", 0.8944, 0.7457, 0.0649], ["O", 0.2757, 0.5882, 0.8541], ["O", 0.9215, 0.0318, 0.533], ["O", 0.4192, 0.5696, 0.6177], ["N", 0.5857, 0.4166, 0.5892], ["O", 0.0667, 0.9218, 0.7057], ["O", 0.5137, 0.3562, 0.3873], ["O", 0.8557, 0.9666, 0.0784], ["Ta", 0.8817, 0.9532, 0.6894], ["Ta", 0.0547, 0.3446, 0.2502], ["O", 0.5507, 0.4951, 0.1596], ["O", 0.8797, 0.8549, 0.8289], ["Ta", 0.5853, 0.1118, 0.1642], ["O", 0.5221, 0.1278, 0.5391], ["N", 0.8712, 0.5365, 0.5542], ["O", 0.3316, 0.235, 0.9698], ["O", 0.4369, 0.3843, 0.788], ["O", 0.9577, 0.0192, 0.2687], ["O", 0.6676, 0.7642, 0.9925], ["O", 0.4912, 0.6901, 0.8008], ["O", 0.9435, 0.243, 0.2318], ["O", 0.8383, 0.6137, 0.896], ["O", 0.5946, 0.15, 0.3306], ["O", 0.5371, 0.2686, 0.0857], ["O", 0.829, 0.344, 0.7503], ["O", 0.7094, 0.7679, 0.7344], ["O", 0.2538, 0.7686, 0.6364], ["O", 0.0537, 0.5982, 0.9644], ["O", 0.8818, 0.092, 0.7644], ["Ta", 0.8979, 0.1125, 0.1219], ["Ta", 0.6845, 0.6592, 0.8633], ["O", 0.2084, 0.3421, 0.8197], ["O", 0.6423, 0.0934, 0.8426], ["O", 0.8452, 0.1932, 0.9668], ["N", 0.0979, 0.3794, 0.4163], ["Ta", 0.1569, 0.2471, 0.9799], ["O", 0.6445, 0.9605, 0.1445], ["Ta", 0.5921, 0.0675, 0.6842], ["Ta", 0.7587, 0.4156, 0.6134], ["O", 0.6309, 0.2982, 0.8954], ["Sc", 0.9291, 0.4925, 0.0253], ["N", 0.6925, 0.5621, 0.7022], ["O", 0.5441, 0.5926, 0.3782], ["O", 0.0446, 0.3746, 0.9518], ["O", 0.4413, 0.1634, 0.7619], ["Ta", 0.7714, 0.2064, 0.8252], ["O", 0.7745, 0.4245, 0.0605], ["O", 0.3009, 0.8391, 0.8983], ["O", 0.1191, 0.1432, 0.4136], ["Ta", 0.0278, 0.0171, 0.4128], ["O", 0.0552, 0.6861, 0.7553]]}, "run_times": ["r²SCAN and HSE06 on the channel's crystal in our DFT code (4 atoms): 11 s on 16 vCPUs (Intel Xeon).", "melt, quench and vibrations of the glass with PET-MAD, 6 runs (99 atoms): 1,465 to 2,096 s each on 4 vCPUs (AMD EPYC, Intel Xeon).", "r²SCAN relaxation of the glass in our DFT code, 6 runs (99 atoms): 204 to 441 s each on 16 vCPUs (AMD EPYC, Intel Xeon).", "levels of the glass in our DFT code, once with HSE06 and twice with dielectric-dependent PBE0, 6 runs (99 atoms): 204 to 468 s each on 16 vCPUs (AMD EPYC, Intel Xeon).", "melt and quench of the insulator on the channel with PET-MAD, 10 runs (282 atoms): 781 to 1,865 s each on 16 vCPUs (AMD EPYC, Intel Xeon).", "r²SCAN relaxation of the stack in our DFT code, 10 runs (372 atoms): 482 to 1,042 s each on 16 vCPUs (AMD EPYC, Intel Xeon)."]}